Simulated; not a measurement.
{"series": "A free film of Hf0.5Zr0.5O2 with faces that come from the fluorite cube's {100}, 12 layers of cations thick, at its crystal's own lattice, bare", "what_changes": "the phase and its face", "about": "These values are gathered from the members' own records, and the series may have further members that aren't given here. A pair of members is compared in the methods that have both. The methods disagree on it if two put it in opposite orders, each by more than any stated margin, and it's otherwise too close to tell if one is within that margin. Signs are counted likewise. A percentage is null where the mean size is within the margin. Agreement between methods doesn't show that they're right.", "quantities": [{"quantity": "the mean surface energy of its two faces, in J/m²", "methods_and_checks": ["Single points, in VASP unless another code is named, on r²SCAN+rVV10 structures that the learned potential PET-MAD searched, at 0 K with static nuclei. One-shot HSE06 is HSE06's energy and levels on r²SCAN+rVV10's orbitals, without self-consistency. r²SCAN+rVV10's bare surface energies, as means over Wulff shapes, against 17 measured on oxides, nearly all by calorimetry on powders: 28% off on average (our mark is 25%), and 7 are too large in size; the changes between them are 79% off (mark 50%), and 37 of 49 go the right way. This missed our marks. The measurements disagree too: monoclinic ZrO2 has 3.45 J/m² by its heat of solution (Radha et al., 2009), and 1.93 by that of adsorbing water (Drazin and Castro, 2015). r²SCAN+rVV10's shifts of the outer atoms, against 18 from diffraction on TiO2, Al2O3, MgO and ZnO: 64% off on average (our mark is 40%), and 12 are too large in size; 16 of 18 have the right sign. This missed our marks. A search with twice the effort, from another seed, found a lower form, by over 0.02 J/m², in 0 of 40 bare films that keep their phase. The largest gain was 0.00 J/m², or 0% of their mean surface energy. The records give the forms so found, but a film with no such start may have missed as much."], "members": [{"member": "antipolar orthorhombic (Pbca), (100)", "r²SCAN+rVV10": 2.234, "r²SCAN": 1.985, "PBEsol": 1.827, "LDA": 2.044, "one-shot HSE06": 1.846}, {"member": "monoclinic (P2₁/c), (001)", "r²SCAN+rVV10": 1.932, "r²SCAN": 1.672, "PBEsol": 1.623, "LDA": 1.916, "one-shot HSE06": 1.545}, {"member": "monoclinic (P2₁/c), (010)", "r²SCAN+rVV10": 1.71, "r²SCAN": 1.486, "PBEsol": 1.416, "LDA": 1.667, "one-shot HSE06": 1.38}, {"member": "monoclinic (P2₁/c), (100)", "r²SCAN+rVV10": 2.064, "r²SCAN": 1.834, "PBEsol": 1.695, "LDA": 1.915, "one-shot HSE06": 1.716}, {"member": "polar orthorhombic (Pca2₁), (001)", "note": "A film that we count as having left this phase is 0.99 J/m² lower in r²SCAN+rVV10. Its faces have over 11 μC/cm² of uncancelled charge. The relaxation of the film didn't fully settle, and a force of 0.03 eV/Å is left. The gap of the film is closed in r²SCAN+rVV10, so electrons may have moved between its faces or into empty states. Its k-mesh is then too coarse, so its energies and the vacuum's step are unsure, and no band edge is given. A triplet of the film was tried, and didn't converge. Any faces with which it leaves its phase are passed over, so its faces needn't be those that it has at other thicknesses."}, {"member": "polar orthorhombic (Pca2₁), (010)", "note": "A film that we count as having left this phase is 0.14 J/m² lower in r²SCAN+rVV10. Any faces with which it leaves its phase are passed over, so its faces needn't be those that it has at other thicknesses.", "r²SCAN+rVV10": 2.202, "r²SCAN": 1.962, "PBEsol": 1.804, "LDA": 2.02, "one-shot HSE06": 1.832}, {"member": "polar orthorhombic (Pca2₁), (100)", "r²SCAN+rVV10": 1.883, "r²SCAN": 1.609, "PBEsol": 1.551, "LDA": 1.832, "one-shot HSE06": 1.458}, {"member": "tetragonal (P4₂/nmc), (001)", "r²SCAN+rVV10": 1.704, "r²SCAN": 1.429, "PBEsol": 1.394, "LDA": 1.698, "one-shot HSE06": 1.299}, {"member": "tetragonal (P4₂/nmc), (110)", "note": "A film that we count as having left this phase is 0.79 J/m² lower in r²SCAN+rVV10. Any faces with which it leaves its phase are passed over, so its faces needn't be those that it has at other thicknesses.", "r²SCAN+rVV10": 2.015, "r²SCAN": 1.713, "PBEsol": 1.673, "LDA": 2.046, "one-shot HSE06": 1.575}], "agreement": {"margin": 0.02, "all methods": {"on_each_member's_sign": {"agree": 8, "disagree": 0}, "on_each_pair's_order": {"agree": 22, "disagree": 3, "too_close_to_tell": 3}}, "r²SCAN against r²SCAN+rVV10": {"on_each_member's_sign": {"agree": 8, "disagree": 0}, "on_each_pair's_order": {"agree": 27, "disagree": 0, "too_close_to_tell": 1}, "mean_difference": -0.257, "mean_absolute_difference_as_percent_of_the_mean_size": 13.0, "mean_absolute_difference_in_changes_between_members_as_percent_of_their_mean_size": 13.0}, "PBEsol against r²SCAN+rVV10": {"on_each_member's_sign": {"agree": 8, "disagree": 0}, "on_each_pair's_order": {"agree": 27, "disagree": 0, "too_close_to_tell": 1}, "mean_difference": -0.345, "mean_absolute_difference_as_percent_of_the_mean_size": 17.5, "mean_absolute_difference_in_changes_between_members_as_percent_of_their_mean_size": 20.9}, "LDA against r²SCAN+rVV10": {"on_each_member's_sign": {"agree": 8, "disagree": 0}, "on_each_pair's_order": {"agree": 23, "disagree": 2, "too_close_to_tell": 3}, "mean_difference": -0.0758, "mean_absolute_difference_as_percent_of_the_mean_size": 4.2, "mean_absolute_difference_in_changes_between_members_as_percent_of_their_mean_size": 41.7}, "one-shot HSE06 against r²SCAN+rVV10": {"on_each_member's_sign": {"agree": 8, "disagree": 0}, "on_each_pair's_order": {"agree": 26, "disagree": 0, "too_close_to_tell": 2}, "mean_difference": -0.387, "mean_absolute_difference_as_percent_of_the_mean_size": 19.6, "mean_absolute_difference_in_changes_between_members_as_percent_of_their_mean_size": 18.6}}}, {"quantity": "the film's energy over the compound's usual crystal, in meV per cation", "methods_and_checks": ["Single points, in VASP unless another code is named, on r²SCAN+rVV10 structures that the learned potential PET-MAD searched, at 0 K with static nuclei. One-shot HSE06 is HSE06's energy and levels on r²SCAN+rVV10's orbitals, without self-consistency. r²SCAN+rVV10's bare surface energies, as means over Wulff shapes, against 17 measured on oxides, nearly all by calorimetry on powders: 28% off on average (our mark is 25%), and 7 are too large in size; the changes between them are 79% off (mark 50%), and 37 of 49 go the right way. This missed our marks. The measurements disagree too: monoclinic ZrO2 has 3.45 J/m² by its heat of solution (Radha et al., 2009), and 1.93 by that of adsorbing water (Drazin and Castro, 2015). r²SCAN+rVV10's shifts of the outer atoms, against 18 from diffraction on TiO2, Al2O3, MgO and ZnO: 64% off on average (our mark is 40%), and 12 are too large in size; 16 of 18 have the right sign. This missed our marks. A search with twice the effort, from another seed, found a lower form, by over 0.02 J/m², in 0 of 40 bare films that keep their phase. The largest gain was 0.00 J/m², or 0% of their mean surface energy. The records give the forms so found, but a film with no such start may have missed as much."], "members": [{"member": "antipolar orthorhombic (Pbca), (100)", "r²SCAN+rVV10": 329.7, "r²SCAN": 314.7, "PBEsol": 292.9, "LDA": 308.9, "one-shot HSE06": 309.4}, {"member": "monoclinic (P2₁/c), (001)", "r²SCAN+rVV10": 267.8, "r²SCAN": 231.6, "PBEsol": 224.7, "LDA": 265.3, "one-shot HSE06": 213.8}, {"member": "monoclinic (P2₁/c), (010)", "r²SCAN+rVV10": 236.3, "r²SCAN": 205.3, "PBEsol": 195.6, "LDA": 230.3, "one-shot HSE06": 190.7}, {"member": "monoclinic (P2₁/c), (100)", "r²SCAN+rVV10": 294.5, "r²SCAN": 261.8, "PBEsol": 241.9, "LDA": 273.4, "one-shot HSE06": 244.9}, {"member": "polar orthorhombic (Pca2₁), (001)", "note": "A film that we count as having left this phase is 0.99 J/m² lower in r²SCAN+rVV10. Its faces have over 11 μC/cm² of uncancelled charge. The relaxation of the film didn't fully settle, and a force of 0.03 eV/Å is left. The gap of the film is closed in r²SCAN+rVV10, so electrons may have moved between its faces or into empty states. Its k-mesh is then too coarse, so its energies and the vacuum's step are unsure, and no band edge is given. A triplet of the film was tried, and didn't converge. Any faces with which it leaves its phase are passed over, so its faces needn't be those that it has at other thicknesses.", "r²SCAN+rVV10": 457.4, "r²SCAN": 436.8, "PBEsol": 415.4, "LDA": 437.5}, {"member": "polar orthorhombic (Pca2₁), (010)", "note": "A film that we count as having left this phase is 0.14 J/m² lower in r²SCAN+rVV10. Any faces with which it leaves its phase are passed over, so its faces needn't be those that it has at other thicknesses.", "r²SCAN+rVV10": 342.9, "r²SCAN": 325.7, "PBEsol": 304.4, "LDA": 322.4, "one-shot HSE06": 319.3}, {"member": "polar orthorhombic (Pca2₁), (100)", "r²SCAN+rVV10": 288.5, "r²SCAN": 268.0, "PBEsol": 260.9, "LDA": 286.4, "one-shot HSE06": 259.5}, {"member": "tetragonal (P4₂/nmc), (001)", "r²SCAN+rVV10": 321.8, "r²SCAN": 304.2, "PBEsol": 292.6, "LDA": 310.9, "one-shot HSE06": 298.7}, {"member": "tetragonal (P4₂/nmc), (110)", "note": "A film that we count as having left this phase is 0.79 J/m² lower in r²SCAN+rVV10. Any faces with which it leaves its phase are passed over, so its faces needn't be those that it has at other thicknesses.", "r²SCAN+rVV10": 369.7, "r²SCAN": 347.8, "PBEsol": 334.9, "LDA": 363.8, "one-shot HSE06": 340.7}], "agreement": {"margin": 3.0, "all methods": {"on_each_member's_sign": {"agree": 9, "disagree": 0}, "on_each_pair's_order": {"agree": 34, "disagree": 1, "too_close_to_tell": 1}}, "r²SCAN against r²SCAN+rVV10": {"on_each_member's_sign": {"agree": 9, "disagree": 0}, "on_each_pair's_order": {"agree": 35, "disagree": 1}, "mean_difference": -23.6, "mean_absolute_difference_as_percent_of_the_mean_size": 7.3, "mean_absolute_difference_in_changes_between_members_as_percent_of_their_mean_size": 12.0}, "PBEsol against r²SCAN+rVV10": {"on_each_member's_sign": {"agree": 9, "disagree": 0}, "on_each_pair's_order": {"agree": 34, "disagree": 1, "too_close_to_tell": 1}, "mean_difference": -38.4, "mean_absolute_difference_as_percent_of_the_mean_size": 11.9, "mean_absolute_difference_in_changes_between_members_as_percent_of_their_mean_size": 12.0}, "LDA against r²SCAN+rVV10": {"on_each_member's_sign": {"agree": 9, "disagree": 0}, "on_each_pair's_order": {"agree": 34, "disagree": 1, "too_close_to_tell": 1}, "mean_difference": -12.2, "mean_absolute_difference_as_percent_of_the_mean_size": 3.8, "mean_absolute_difference_in_changes_between_members_as_percent_of_their_mean_size": 13.0}, "one-shot HSE06 against r²SCAN+rVV10": {"on_each_member's_sign": {"agree": 8, "disagree": 0}, "on_each_pair's_order": {"agree": 27, "disagree": 1}, "mean_difference": -34.3, "mean_absolute_difference_as_percent_of_the_mean_size": 11.2, "mean_absolute_difference_in_changes_between_members_as_percent_of_their_mean_size": 29.7}}}, {"quantity": "the film's gap, in eV", "methods_and_checks": ["Single points, in VASP unless another code is named, on r²SCAN+rVV10 structures that the learned potential PET-MAD searched, at 0 K with static nuclei. One-shot HSE06 is HSE06's energy and levels on r²SCAN+rVV10's orbitals, without self-consistency. The crystals' ionisation energies in HSE06, one-shot or self-consistent, against 9 from photoemission on oxides and GaN: 7% off on average (our mark is 10%), and 3 are too large in size; the changes between them are 71% off (mark 50%), and 24 of 27 go the right way. This missed our marks. A search with twice the effort, from another seed, found a lower form, by over 0.02 J/m², in 0 of 40 bare films that keep their phase. The largest gain was 0.00 J/m², or 0% of their mean surface energy. The records give the forms so found, but a film with no such start may have missed as much. One-shot gaps are wider than self-consistent ones by 10% in TiO2, 32% in CeO2, and within 5% of them in our other compounds that had both."], "members": [{"member": "antipolar orthorhombic (Pbca), (100)", "r²SCAN+rVV10": 4.11, "one-shot HSE06": 5.32}, {"member": "monoclinic (P2₁/c), (001)", "r²SCAN+rVV10": 3.68, "one-shot HSE06": 4.89}, {"member": "monoclinic (P2₁/c), (010)", "r²SCAN+rVV10": 4.03, "one-shot HSE06": 5.23}, {"member": "monoclinic (P2₁/c), (100)", "r²SCAN+rVV10": 3.98, "one-shot HSE06": 5.17}, {"member": "polar orthorhombic (Pca2₁), (001)", "note": "A film that we count as having left this phase is 0.99 J/m² lower in r²SCAN+rVV10. Its faces have over 11 μC/cm² of uncancelled charge. The relaxation of the film didn't fully settle, and a force of 0.03 eV/Å is left. The gap of the film is closed in r²SCAN+rVV10, so electrons may have moved between its faces or into empty states. Its k-mesh is then too coarse, so its energies and the vacuum's step are unsure, and no band edge is given. A triplet of the film was tried, and didn't converge. Any faces with which it leaves its phase are passed over, so its faces needn't be those that it has at other thicknesses."}, {"member": "polar orthorhombic (Pca2₁), (010)", "note": "A film that we count as having left this phase is 0.14 J/m² lower in r²SCAN+rVV10. Any faces with which it leaves its phase are passed over, so its faces needn't be those that it has at other thicknesses.", "r²SCAN+rVV10": 4.19, "one-shot HSE06": 5.35}, {"member": "polar orthorhombic (Pca2₁), (100)", "r²SCAN+rVV10": 3.62, "one-shot HSE06": 4.85}, {"member": "tetragonal (P4₂/nmc), (001)", "r²SCAN+rVV10": 4.06, "one-shot HSE06": 5.3}, {"member": "tetragonal (P4₂/nmc), (110)", "note": "A film that we count as having left this phase is 0.79 J/m² lower in r²SCAN+rVV10. Any faces with which it leaves its phase are passed over, so its faces needn't be those that it has at other thicknesses.", "r²SCAN+rVV10": 3.99, "one-shot HSE06": 5.25}], "agreement": {"margin": 0.05, "one-shot HSE06 against r²SCAN+rVV10": {"on_each_member's_sign": {"agree": 8, "disagree": 0}, "on_each_pair's_order": {"agree": 19, "disagree": 0, "too_close_to_tell": 9}, "mean_difference": 1.21, "mean_absolute_difference_as_percent_of_the_mean_size": 30.6, "mean_absolute_difference_in_changes_between_members_as_percent_of_their_mean_size": 16.2}}}, {"quantity": "the crystal's ionisation energy through the film's faces, as their mean, in eV", "methods_and_checks": ["Single points, in VASP unless another code is named, on r²SCAN+rVV10 structures that the learned potential PET-MAD searched, at 0 K with static nuclei. One-shot HSE06 is HSE06's energy and levels on r²SCAN+rVV10's orbitals, without self-consistency. The crystals' ionisation energies in HSE06, one-shot or self-consistent, against 9 from photoemission on oxides and GaN: 7% off on average (our mark is 10%), and 3 are too large in size; the changes between them are 71% off (mark 50%), and 24 of 27 go the right way. This missed our marks. A search with twice the effort, from another seed, found a lower form, by over 0.02 J/m², in 0 of 40 bare films that keep their phase. The largest gain was 0.00 J/m², or 0% of their mean surface energy. The records give the forms so found, but a film with no such start may have missed as much. One-shot gaps are wider than self-consistent ones by 10% in TiO2, 32% in CeO2, and within 5% of them in our other compounds that had both."], "members": [{"member": "antipolar orthorhombic (Pbca), (100)", "r²SCAN+rVV10": 7.79, "one-shot HSE06": 8.55}, {"member": "monoclinic (P2₁/c), (001)", "r²SCAN+rVV10": 7.66, "one-shot HSE06": 8.4}, {"member": "monoclinic (P2₁/c), (010)", "r²SCAN+rVV10": 8.14, "one-shot HSE06": 8.87}, {"member": "monoclinic (P2₁/c), (100)", "r²SCAN+rVV10": 7.81, "one-shot HSE06": 8.54}, {"member": "polar orthorhombic (Pca2₁), (001)", "note": "A film that we count as having left this phase is 0.99 J/m² lower in r²SCAN+rVV10. Its faces have over 11 μC/cm² of uncancelled charge. The relaxation of the film didn't fully settle, and a force of 0.03 eV/Å is left. The gap of the film is closed in r²SCAN+rVV10, so electrons may have moved between its faces or into empty states. Its k-mesh is then too coarse, so its energies and the vacuum's step are unsure, and no band edge is given. A triplet of the film was tried, and didn't converge. Any faces with which it leaves its phase are passed over, so its faces needn't be those that it has at other thicknesses."}, {"member": "polar orthorhombic (Pca2₁), (010)", "note": "A film that we count as having left this phase is 0.14 J/m² lower in r²SCAN+rVV10. Any faces with which it leaves its phase are passed over, so its faces needn't be those that it has at other thicknesses.", "r²SCAN+rVV10": 7.63, "one-shot HSE06": 8.38}, {"member": "polar orthorhombic (Pca2₁), (100)", "r²SCAN+rVV10": 7.9, "one-shot HSE06": 8.65}, {"member": "tetragonal (P4₂/nmc), (001)", "r²SCAN+rVV10": 8.3, "one-shot HSE06": 9.01}, {"member": "tetragonal (P4₂/nmc), (110)", "note": "A film that we count as having left this phase is 0.79 J/m² lower in r²SCAN+rVV10. Any faces with which it leaves its phase are passed over, so its faces needn't be those that it has at other thicknesses.", "r²SCAN+rVV10": 8.14, "one-shot HSE06": 8.85}], "agreement": {"margin": 0.05, "one-shot HSE06 against r²SCAN+rVV10": {"on_each_member's_sign": {"agree": 8, "disagree": 0}, "on_each_pair's_order": {"agree": 25, "disagree": 0, "too_close_to_tell": 3}, "mean_difference": 0.735, "mean_absolute_difference_as_percent_of_the_mean_size": 9.3, "mean_absolute_difference_in_changes_between_members_as_percent_of_their_mean_size": 7.5}}}, {"quantity": "the mean surface stress, in N/m", "methods_and_checks": ["Single points, in VASP unless another code is named, on r²SCAN+rVV10 structures that the learned potential PET-MAD searched, at 0 K with static nuclei. One-shot HSE06 is HSE06's energy and levels on r²SCAN+rVV10's orbitals, without self-consistency. It hasn't been checked against measurements. A search with twice the effort, from another seed, found a lower form, by over 0.02 J/m², in 0 of 40 bare films that keep their phase. The largest gain was 0.00 J/m², or 0% of their mean surface energy. The records give the forms so found, but a film with no such start may have missed as much."], "members": [{"member": "antipolar orthorhombic (Pbca), (100)", "r²SCAN+rVV10": -0.95}, {"member": "monoclinic (P2₁/c), (001)", "r²SCAN+rVV10": 3.78}, {"member": "monoclinic (P2₁/c), (010)", "r²SCAN+rVV10": 2.83}, {"member": "monoclinic (P2₁/c), (100)", "r²SCAN+rVV10": 0.12}, {"member": "polar orthorhombic (Pca2₁), (001)", "note": "A film that we count as having left this phase is 0.99 J/m² lower in r²SCAN+rVV10. Its faces have over 11 μC/cm² of uncancelled charge. The relaxation of the film didn't fully settle, and a force of 0.03 eV/Å is left. The gap of the film is closed in r²SCAN+rVV10, so electrons may have moved between its faces or into empty states. Its k-mesh is then too coarse, so its energies and the vacuum's step are unsure, and no band edge is given. A triplet of the film was tried, and didn't converge. Any faces with which it leaves its phase are passed over, so its faces needn't be those that it has at other thicknesses."}, {"member": "polar orthorhombic (Pca2₁), (010)", "note": "A film that we count as having left this phase is 0.14 J/m² lower in r²SCAN+rVV10. Any faces with which it leaves its phase are passed over, so its faces needn't be those that it has at other thicknesses.", "r²SCAN+rVV10": -0.61}, {"member": "polar orthorhombic (Pca2₁), (100)", "r²SCAN+rVV10": 1.14}, {"member": "tetragonal (P4₂/nmc), (001)", "r²SCAN+rVV10": 2.06}, {"member": "tetragonal (P4₂/nmc), (110)", "note": "A film that we count as having left this phase is 0.79 J/m² lower in r²SCAN+rVV10. Any faces with which it leaves its phase are passed over, so its faces needn't be those that it has at other thicknesses.", "r²SCAN+rVV10": 5.88}]}, {"quantity": "the vacuum's level beside the polarisation's negative face, over that beside its positive one, in eV", "methods_and_checks": ["Single points, in VASP unless another code is named, on r²SCAN+rVV10 structures that the learned potential PET-MAD searched, at 0 K with static nuclei. One-shot HSE06 is HSE06's energy and levels on r²SCAN+rVV10's orbitals, without self-consistency. It hasn't been checked against measurements. A search with twice the effort, from another seed, found a lower form, by over 0.02 J/m², in 0 of 40 bare films that keep their phase. The largest gain was 0.00 J/m², or 0% of their mean surface energy. The records give the forms so found, but a film with no such start may have missed as much."], "members": [{"member": "polar orthorhombic (Pca2₁), (001)", "note": "A film that we count as having left this phase is 0.99 J/m² lower in r²SCAN+rVV10. Its faces have over 11 μC/cm² of uncancelled charge. The relaxation of the film didn't fully settle, and a force of 0.03 eV/Å is left. The gap of the film is closed in r²SCAN+rVV10, so electrons may have moved between its faces or into empty states. Its k-mesh is then too coarse, so its energies and the vacuum's step are unsure, and no band edge is given. A triplet of the film was tried, and didn't converge. Any faces with which it leaves its phase are passed over, so its faces needn't be those that it has at other thicknesses.", "r²SCAN+rVV10": 4.47, "r²SCAN": 4.57, "PBEsol": 4.26, "LDA": 4.21}, {"member": "polar orthorhombic (Pca2₁), (100)", "r²SCAN+rVV10": 0.46, "r²SCAN": 0.46, "PBEsol": 0.42, "LDA": 0.41}], "agreement": {"margin": 0.05, "all methods": {"on_each_member's_sign": {"agree": 2, "disagree": 0}, "on_each_pair's_order": {"agree": 1, "disagree": 0}}, "r²SCAN against r²SCAN+rVV10": {"on_each_member's_sign": {"agree": 2, "disagree": 0}, "on_each_pair's_order": {"agree": 1, "disagree": 0}, "mean_difference": 0.05, "mean_absolute_difference_as_percent_of_the_mean_size": 2.0, "mean_absolute_difference_in_changes_between_members_as_percent_of_their_mean_size": 2.5}, "PBEsol against r²SCAN+rVV10": {"on_each_member's_sign": {"agree": 2, "disagree": 0}, "on_each_pair's_order": {"agree": 1, "disagree": 0}, "mean_difference": -0.125, "mean_absolute_difference_as_percent_of_the_mean_size": 5.1, "mean_absolute_difference_in_changes_between_members_as_percent_of_their_mean_size": 4.2}, "LDA against r²SCAN+rVV10": {"on_each_member's_sign": {"agree": 2, "disagree": 0}, "on_each_pair's_order": {"agree": 1, "disagree": 0}, "mean_difference": -0.155, "mean_absolute_difference_as_percent_of_the_mean_size": 6.3, "mean_absolute_difference_in_changes_between_members_as_percent_of_their_mean_size": 5.2}}}, {"quantity": "the polar shift in the film's middle, as a percentage of the crystal's", "methods_and_checks": ["Single points, in VASP unless another code is named, on r²SCAN+rVV10 structures that the learned potential PET-MAD searched, at 0 K with static nuclei. One-shot HSE06 is HSE06's energy and levels on r²SCAN+rVV10's orbitals, without self-consistency. It hasn't been checked against measurements. A search with twice the effort, from another seed, found a lower form, by over 0.02 J/m², in 0 of 40 bare films that keep their phase. The largest gain was 0.00 J/m², or 0% of their mean surface energy. The records give the forms so found, but a film with no such start may have missed as much."], "members": [{"member": "polar orthorhombic (Pca2₁), (001)", "note": "A film that we count as having left this phase is 0.99 J/m² lower in r²SCAN+rVV10. Its faces have over 11 μC/cm² of uncancelled charge. The relaxation of the film didn't fully settle, and a force of 0.03 eV/Å is left. The gap of the film is closed in r²SCAN+rVV10, so electrons may have moved between its faces or into empty states. Its k-mesh is then too coarse, so its energies and the vacuum's step are unsure, and no band edge is given. A triplet of the film was tried, and didn't converge. Any faces with which it leaves its phase are passed over, so its faces needn't be those that it has at other thicknesses.", "r²SCAN+rVV10": 59.0}, {"member": "polar orthorhombic (Pca2₁), (010)", "note": "A film that we count as having left this phase is 0.14 J/m² lower in r²SCAN+rVV10. Any faces with which it leaves its phase are passed over, so its faces needn't be those that it has at other thicknesses.", "r²SCAN+rVV10": 100.0}, {"member": "polar orthorhombic (Pca2₁), (100)", "r²SCAN+rVV10": 98.0}]}]}